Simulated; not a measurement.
{"formula": "MgMnSc2O6", "space_group": "R-3", "property": "orbital make-up of the electronic states", "method": {"name": "r²SCAN+U (U = 1.7 eV on Mn), with Löwdin's projections of the states", "program": "our DFT code", "known_error": "In our tests on eleven compounds of Cr to Ni, VASP's U, which acts on other orbitals than our DFT code's, gave the d states 1 to 9 points more of the valence edge, in one made the lowest empty state another band's, and moved the d states' centre up by up to 0.4 eV and the anion's p down by up to 0.6 in the five where those were compared, while another choice of orbitals often changes a share by 10 to 60% of itself."}, "notes": ["Our DFT code projects the states on free atoms' orbitals, made orthogonal by Löwdin's method, and our own script averages over energy, so counts and shares are approximate.", "A shell's centre is the mean energy of the middle 80% of its filled states, over all its element's atoms, and its marks are the means around their 10% and 90% points. Its count includes its share of the bonds, so a formally empty shell has one too.", "What a shell has below the lowest energy that is counted, as in the 2s bands of N, O and F, is left out, so its count can be short.", "Energies are from the valence-band top, and states are counted down to −12 eV. A shell may have gaps between its marks, so its centre is a mean and needn't be a level. Weight in a distant band can pull a mark far out, and the centre too.", "The U lowers the filled states of the shell that it acts on and raises the empty ones, so these figures depend on its size.", "The shares of the highest filled and the lowest empty state are means over any states that are degenerate with them. Those within 0.3 eV can differ, since a flatter band nearby can outweigh that state.", "The rest of the states lies in shells that aren't named, such as most elements' outer s, or in no orbital, as between the atoms. Most metals' empty p shells aren't projected on, so their neighbours' counts and shares take in part of that weight.", "The d shell of Sc is wide enough to take in part of the neighbours' states, so its weight in the filled states can be too high.", "The remaining notes are on the crystal's structure and ground state.", "In our tests on oxides, the gap in r²SCAN with a U missed measured ones by 0.5 eV on average, and was about as often too wide as too narrow.", "r²SCAN+U can choose the wrong magnetic order, or give one to a crystal that really has none."], "structure": {"cell": {"a": 5.269, "c": 13.18}, "sites": [["Mg", "3a", 0, 0, 0], ["Mn", "3b", 0, 0, 0.5], ["Sc", "6c", 0, 0, 0.2855], ["O", "18f", 0.0295, 0.2997, 0.5878]], "relaxed_in": "r²SCAN+U (U = 1.7 eV on Mn)", "starting_structure": "a calculated one from the Alexandria database"}, "values": {"filled_shells": {"Mn 3d": {"electrons_per_atom": 4.8, "centre_eV": -3.56, "lower_mark_eV": -5.1, "upper_mark_eV": -0.9}, "Sc 3d": {"electrons_per_atom": 1.2, "centre_eV": -2.43, "lower_mark_eV": -4.4, "upper_mark_eV": -0.7}, "O 2p": {"electrons_per_atom": 5.1, "centre_eV": -2.07, "lower_mark_eV": -4.3, "upper_mark_eV": -0.4}}, "shares_within_0.3_eV_of_the_valence_band_top_percent": {"O 2p": 87, "Mn 3d": 9, "Sc 3d": 3, "the rest": 2}, "shares_within_0.3_eV_of_the_conduction_band_bottom_percent": {"Mn 3d": 49, "O 2p": 34, "Sc 3d": 10, "the rest": 7}, "shares_of_the_highest_filled_state_percent": {"O 2p": 97, "Sc 3d": 2, "the rest": 1}, "shares_of_the_lowest_empty_state_percent": {"Mn 3d": 51, "O 2p": 32, "Sc 3d": 7, "the rest": 9}, "other_spins_edge_below_the_valence_band_top_eV": 0.04, "other_spins_edge_above_the_conduction_band_bottom_eV": 0.57, "top_and_bottom_have_opposite_spins": false}, "ground_state": {"method": "r²SCAN+U", "program": "our DFT code", "energy_above_hull_meV_per_atom": 92, "magnetic_order": "ferromagnetic"}, "run_times": {"this_property": ["Our DFT code, r²SCAN+U single point with density of states (10 atoms, 6×6×6 k-mesh, 13×13×13 k-mesh for the density of states, spin-polarised): 30 s on 16 vCPUs (AMD EPYC)."]}}